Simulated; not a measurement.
{"formula": "Gd2W4O15", "space_group": "P-1", "property": "orbital make-up of the electronic states", "method": {"name": "r²SCAN, with Löwdin's projections of the states", "program": "our DFT code", "known_error": "In our tests on 61 crystals, our DFT code and VASP agreed within 0.05 eV on a centre and 1 point on a share nine times in ten, but another choice of orbitals often changes a share by 10 to 60% of itself, and typically moves a centre by 0.1 eV, or by 0.3 for an early metal's d and 0.7 for a metal's p."}, "notes": ["Our DFT code projects the states on free atoms' orbitals, made orthogonal by Löwdin's method, and our own script averages over energy, so counts and shares are approximate.", "A shell's centre is the mean energy of the middle 80% of its filled states, over all its element's atoms, and its marks are the means around their 10% and 90% points. Its count includes its share of the bonds, so a formally empty shell has one too.", "What a shell has below the lowest energy that is counted, as in the 2s bands of N, O and F, is left out, so its count can be short.", "r²SCAN puts Gd's filled 4f states about 3 eV too high, and its empty ones too low.", "Energies are from the valence-band top, and states are counted down to −12 eV. A shell may have gaps between its marks, so its centre is a mean and needn't be a level. Weight in a distant band can pull a mark far out, and the centre too.", "The shares of the highest filled and the lowest empty state are means over any states that are degenerate with them. Those within 0.3 eV can differ, since a flatter band nearby can outweigh that state.", "The rest of the states lies in shells that aren't named, such as most elements' outer s, or in no orbital, as between the atoms. Most metals' empty p shells aren't projected on, so their neighbours' counts and shares take in part of that weight.", "The d shell of Gd is wide enough to take in part of the neighbours' states, so its weight in the filled states can be too high.", "These states are calculated without spin–orbit coupling, which would split Gd 4f and W 5d.", "The remaining notes are on the crystal's structure and ground state.", "In a wide-gap oxide of Ti, V, Nb, Ta, Mo or W, the gap in r²SCAN is typically 0 to 15% below the measured edge of absorption, by our tests.", "r²SCAN can choose the wrong magnetic order, or give one to a crystal that really has none."], "caution": "The crystal's structure or ground state is in some doubt; see the notes after the results.", "values": {"filled_shells": {"Gd 5d": {"electrons_per_atom": 1.1, "centre_eV": -2.94, "lower_mark_eV": -4.4, "upper_mark_eV": -1.1}, "Gd 4f": {"electrons_per_atom": 7.0, "centre_eV": -2.14, "lower_mark_eV": -2.6, "upper_mark_eV": -1.6}, "W 5d": {"electrons_per_atom": 3.1, "centre_eV": -3.65, "lower_mark_eV": -4.9, "upper_mark_eV": -2.2}, "O 2p": {"electrons_per_atom": 4.8, "centre_eV": -2.08, "lower_mark_eV": -4.3, "upper_mark_eV": -0.3}}, "shares_within_0.3_eV_of_the_valence_band_top_percent": {"O 2p": 97, "Gd 4f": 1, "W 5d": 1, "the rest": 2}, "shares_within_0.3_eV_of_the_conduction_band_bottom_percent": {"W 5d": 64, "O 2p": 24, "Gd 5d": 4, "Gd 4f": 3, "the rest": 5}, "shares_of_the_highest_filled_state_percent": {"O 2p": 97, "W 5d": 1, "Gd 4f": 1, "the rest": 2}, "shares_of_the_lowest_empty_state_percent": {"W 5d": 69, "O 2p": 22, "Gd 5d": 2, "Gd 4f": 2, "the rest": 5}}, "structure": {"cell": {"a": 7.188, "b": 7.486, "c": 11.753, "alpha": 89.46, "beta": 83.36, "gamma": 83.78}, "sites": [["Gd", "2i", 0.1732, 0.0963, 0.2213], ["Gd", "2i", 0.2582, 0.5868, 0.78], ["W", "2i", 0.0666, 0.7662, 0.4811], ["W", "2i", 0.2206, 0.5816, 0.1274], ["W", "2i", 0.2715, 0.0813, 0.872], ["W", "2i", 0.4101, 0.3328, 0.4586], ["O", "2i", 0.0729, 0.4106, 0.181], ["O", "2i", 0.0882, 0.7338, 0.6296], ["O", "2i", 0.1164, 0.9684, 0.4054], ["O", "2i", 0.155, 0.9031, 0.8167], ["O", "2i", 0.1473, 0.7973, 0.1876], ["O", "2i", 0.1744, 0.2711, 0.5424], ["O", "2i", 0.1983, 0.1131, 0.0195], ["O", "2i", 0.1987, 0.578, 0.4135], ["O", "2i", 0.213, 0.6013, 0.9787], ["O", "2i", 0.2279, 0.2897, 0.8011], ["O", "2i", 0.3737, 0.2452, 0.324], ["O", "2i", 0.4202, 0.5021, 0.5998], ["O", "2i", 0.453, 0.5098, 0.1538], ["O", "2i", 0.4251, 0.827, 0.496], ["O", "2i", 0.4851, -0.0125, 0.1493]], "relaxed_in": "r²SCAN", "starting_structure": "a calculated one from the Materials Project"}, "ground_state": {"method": "r²SCAN", "program": "our DFT code", "energy_above_hull_meV_per_atom": 29, "magnetic_order": "antiferromagnetic", "kind_of_order_is_decided_in_this_method": false}, "notes_on_the_results": {"notes": ["The remaining notes are on the crystal's structure and ground state.", "The crystal's relaxation moved far from the starting structure.", "The magnetic order is undecided, since the lowest states are too close to rank with confidence."]}, "run_times": {"this_property": ["Our DFT code, r²SCAN single point with density of states (42 atoms, 48 k-points, 320-point k-mesh for the density of states, spin-polarised): 17 min on 16 vCPUs (AMD EPYC)."]}}